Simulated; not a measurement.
{"series": "Core levels after a step on α-cristobalite SiO₂(101) with 4.9 single silanols per nm²: first Hf(MeCp)₂Me(OMe) binds at O–H and loses Me as CH₄; and in this step HY replaces the grafted group's OMe with Y, releasing MeOH", "what_changes": "the molecule HY", "about": "These values are gathered from the members' own records, and the series may have further members that aren't given here. A pair of members is compared in the methods that have both. The methods disagree on it if two put it in opposite orders, each by more than any stated margin, and it's otherwise too close to tell if one is within that margin. Signs are counted likewise. A percentage is null where the mean size is within the margin. Agreement between methods doesn't show that they're right.", "quantities": [{"quantity": "Hf 4f7/2 binding energy from the clean face's vacuum level, in eV", "methods_and_checks": ["Plane-wave PAW DFT in VASP 6.6.1, as the difference of total energies with and without a core hole, corrected on a surface for the hole's periodic images. Each functional takes the same structure, which r²SCAN+rVV10 in our DFT code relaxed, mostly from a learned potential's proposal. Each element's binding energies are tied to one measured line, so the functionals' agreement on their size shows little, and it's their changes between members that test them. The runs have a frozen core, and on our test molecules r²SCAN's 2p shifts of Al, Si, P and S were on average 6 to 7% larger than all-electron PySCF's, by up to 0.6 eV, and some metals' were off by as large a share or more. A small shift whose initial- and final-state parts nearly cancel can be off by a larger one. A member with unlike atoms of an element gives the sort that its note names. Unless the quantity names an element, that atom can be of another element from one member to the next, as the one that binds comes first. Outside metals each face has its own zero, its vacuum level, so a change of binding energy between faces includes that of their potentials, and spectra wouldn't show it as it stands. Members can differ in their site and coverage, and their own records have the known errors."], "members": [{"member": "H₂O", "note": "4f7/2 of Hf in C12H15HfO, bonded to O and 10 C, and to O of the surface; its sort is unchecked against measurements", "r²SCAN": 21.95, "HSE06": 21.84, "PBEsol": 21.67}, {"member": "H₂S", "note": "4f7/2 of Hf in C12H15HfS, bonded to 10 C and S, and to O of the surface; its sort is unchecked against measurements", "r²SCAN": 21.71, "HSE06": 21.6, "PBEsol": 21.44}, {"member": "NH₃", "note": "4f7/2 of Hf in C12H16HfN, bonded to N and 10 C, and to O of the surface; its sort is unchecked against measurements", "r²SCAN": 21.6, "HSE06": 21.49, "PBEsol": 21.33}], "agreement": {"margin": 0.1, "all methods": {"on_each_member's_sign": {"agree": 3, "disagree": 0}, "on_each_pair's_order": {"agree": 3, "disagree": 0}}, "HSE06 against r²SCAN": {"on_each_member's_sign": {"agree": 3, "disagree": 0}, "on_each_pair's_order": {"agree": 3, "disagree": 0}, "mean_difference": -0.11, "mean_absolute_difference_as_percent_of_the_mean_size": 0.5, "mean_absolute_difference_in_changes_between_members_as_percent_of_their_mean_size": 0.0}, "PBEsol against r²SCAN": {"on_each_member's_sign": {"agree": 3, "disagree": 0}, "on_each_pair's_order": {"agree": 3, "disagree": 0}, "mean_difference": -0.273, "mean_absolute_difference_as_percent_of_the_mean_size": 1.3, "mean_absolute_difference_in_changes_between_members_as_percent_of_their_mean_size": 2.9}}}, {"quantity": "C 1s binding energy from the clean face's vacuum level, in eV", "methods_and_checks": ["Plane-wave PAW DFT in VASP 6.6.1, as the difference of total energies with and without a core hole, corrected on a surface for the hole's periodic images. Each functional takes the same structure, which r²SCAN+rVV10 in our DFT code relaxed, mostly from a learned potential's proposal. Each element's binding energies are tied to one measured line, so the functionals' agreement on their size shows little, and it's their changes between members that test them. The runs have a frozen core, and on our test molecules r²SCAN's 2p shifts of Al, Si, P and S were on average 6 to 7% larger than all-electron PySCF's, by up to 0.6 eV, and some metals' were off by as large a share or more. A small shift whose initial- and final-state parts nearly cancel can be off by a larger one. A member with unlike atoms of an element gives the sort that its note names. Unless the quantity names an element, that atom can be of another element from one member to the next, as the one that binds comes first. Outside metals each face has its own zero, its vacuum level, so a change of binding energy between faces includes that of their potentials, and spectra wouldn't show it as it stands. Members can differ in their site and coverage, and their own records have the known errors."], "members": [{"member": "H₂O", "note": "1s of C in C12H15HfO, bonded to H, 2 C and Hf; its sort is unchecked against measurements", "r²SCAN": 290.22, "HSE06": 290.31, "PBEsol": 290.28}, {"member": "H₂S", "note": "1s of C in C12H15HfS, bonded to H, 2 C and Hf; its sort is unchecked against measurements", "r²SCAN": 290.19, "HSE06": 290.28, "PBEsol": 290.24}, {"member": "NH₃", "note": "1s of C in C12H16HfN, bonded to H, 2 C and Hf; its sort is unchecked against measurements", "r²SCAN": 290.13, "HSE06": 290.22, "PBEsol": 290.2}], "agreement": {"margin": 0.1, "all methods": {"on_each_member's_sign": {"agree": 3, "disagree": 0}, "on_each_pair's_order": {"agree": 0, "disagree": 0, "too_close_to_tell": 3}}, "HSE06 against r²SCAN": {"on_each_member's_sign": {"agree": 3, "disagree": 0}, "on_each_pair's_order": {"agree": 0, "disagree": 0, "too_close_to_tell": 3}, "mean_difference": 0.09, "mean_absolute_difference_as_percent_of_the_mean_size": 0.0, "mean_absolute_difference_in_changes_between_members_as_percent_of_their_mean_size": null}, "PBEsol against r²SCAN": {"on_each_member's_sign": {"agree": 3, "disagree": 0}, "on_each_pair's_order": {"agree": 0, "disagree": 0, "too_close_to_tell": 3}, "mean_difference": 0.06, "mean_absolute_difference_as_percent_of_the_mean_size": 0.0, "mean_absolute_difference_in_changes_between_members_as_percent_of_their_mean_size": null}}}, {"quantity": "shift from the substrate's own line, of a surface atom that the species has changed, in eV", "methods_and_checks": ["Plane-wave PAW DFT in VASP 6.6.1, as the difference of total energies with and without a core hole, corrected on a surface for the hole's periodic images. Each functional takes the same structure, which r²SCAN+rVV10 in our DFT code relaxed, mostly from a learned potential's proposal. Each element's binding energies are tied to one measured line, so the functionals' agreement on their size shows little, and it's their changes between members that test them. The runs have a frozen core, and on our test molecules r²SCAN's 2p shifts of Al, Si, P and S were on average 6 to 7% larger than all-electron PySCF's, by up to 0.6 eV, and some metals' were off by as large a share or more. A small shift whose initial- and final-state parts nearly cancel can be off by a larger one. A member with unlike atoms of an element gives the sort that its note names. Unless the quantity names an element, that atom can be of another element from one member to the next, as the one that binds comes first. Outside metals each face has its own zero, its vacuum level, so a change of binding energy between faces includes that of their potentials, and spectra wouldn't show it as it stands. Members can differ in their site and coverage, and their own records have the known errors."], "members": [{"member": "H₂O", "note": "1s of surface O bonded to Si, and to Hf of the species; its sort is unchecked against measurements", "r²SCAN": -1.51, "HSE06": -1.53, "PBEsol": -1.39}, {"member": "H₂S", "note": "1s of surface O bonded to Si, and to Hf of the species; its sort is unchecked against measurements", "r²SCAN": -1.58, "HSE06": -1.6, "PBEsol": -1.46}, {"member": "NH₃", "note": "1s of surface O bonded to Si, and to Hf of the species; its sort is unchecked against measurements", "r²SCAN": -1.69, "HSE06": -1.71, "PBEsol": -1.57}], "agreement": {"margin": 0.1, "all methods": {"on_each_member's_sign": {"agree": 3, "disagree": 0}, "on_each_pair's_order": {"agree": 2, "disagree": 0, "too_close_to_tell": 1}}, "HSE06 against r²SCAN": {"on_each_member's_sign": {"agree": 3, "disagree": 0}, "on_each_pair's_order": {"agree": 2, "disagree": 0, "too_close_to_tell": 1}, "mean_difference": -0.02, "mean_absolute_difference_as_percent_of_the_mean_size": 1.3, "mean_absolute_difference_in_changes_between_members_as_percent_of_their_mean_size": 0.0}, "PBEsol against r²SCAN": {"on_each_member's_sign": {"agree": 3, "disagree": 0}, "on_each_pair's_order": {"agree": 2, "disagree": 0, "too_close_to_tell": 1}, "mean_difference": 0.12, "mean_absolute_difference_as_percent_of_the_mean_size": 7.5, "mean_absolute_difference_in_changes_between_members_as_percent_of_their_mean_size": 0.0}}}]}